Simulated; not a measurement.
{"formula": "Na4VSe4", "space_group": "P4_2/nmc", "property": "band gap", "method": {"name": "HSE06, without phonons or spin–orbit coupling", "program": "dft", "known_error": "In our tests on 44 magnetic insulators of 3d metals, HSE06 missed the measured gap, mostly an edge of absorption, by 0.7 eV on average, and was usually too wide."}, "notes": ["The least direct gap is taken within one spin.", "HSE06 can open a false gap in a magnetic chalcogenide, pnictide or intermetallic compound of V, Cr, Fe, Co or Ni that is really a metal, or make a real gap far too wide: in one of our tests three times the measured one.", "The remaining notes are on the crystal's structure and ground state.", "r²SCAN+rVV10 can give a metal moments that are too large, or that the real one lacks, and can choose the wrong order."], "caution": "The crystal's structure or ground state is in some doubt; see the notes after the results.", "structure": {"origin_choice": 2, "cell": {"a": 8.305, "c": 6.493}, "sites": [["Na", "8g", 0.25, 0.0215, 0.595], ["V", "2a", 0.75, 0.25, 0.75], ["Se", "8g", 0.25, 0.5196, 0.0446]], "relaxed_in": "r²SCAN+rVV10", "starting_structure": "a guess, made by putting other elements into another crystal's structure, and relaxing or resizing it with learned potentials"}, "values": {"band_gap_eV": 1.38, "gap_type": "indirect", "valence_top_at": "A", "conduction_bottom_at": "Γ", "least_direct_gap_eV": 1.65, "least_direct_gap_at": "A"}, "ground_state": {"method": "r²SCAN+rVV10", "program": "dft", "energy_above_hull_meV_per_atom": 7, "band_gap_eV": 0.0, "magnetic_order": "ferromagnetic", "kind_of_order_is_decided_in_this_method": false}, "notes_on_the_results": {"notes": ["Both edges belong to the majority spin.", "The structure was relaxed as a metal's, since r²SCAN+rVV10 leaves it no gap.", "The remaining notes are on the crystal's structure and ground state.", "The magnetic order is undecided, since the lowest states are too close to rank with confidence.", "The V ions lie on a symmetry axis and, by a rough count from the net moment, may have their d level partly filled, and no run started from a Jahn–Teller distortion that alternates from ion to ion. So r²SCAN+rVV10 could have missed a gap that needs such a distortion, or an order of the orbitals or charges.", "The ground state's bands, in r²SCAN+rVV10, touch or overlap only slightly, and that functional can close a real gap."]}, "run_times": {"this_property": ["HSE06 single point with band energies, 2 runs (18 atoms, 54 k-points, spin-polarised): 56 s (bands at 1 k-point) and 79 s (bands at 4 k-points) on 32 vCPUs (Intel Xeon)."]}}